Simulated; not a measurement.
{"material": "amorphous Si₀.₉Al₀.₁N₁.₃ on 4H-SiC", "family": "amorphous insulators on GaN and silicon carbide", "design": {"channel": "4H-SiC", "host": "Si", "guest": "Al", "share": 0.1, "nitrogen": 1}, "what": "one periodic stack of amorphous Si₀.₉Al₀.₁N₁.₃ and 4H-SiC(0001), with two interfaces", "formula": "Al6C120H24N82Si171", "method": "Quenched from the melt with the learned potential PET-MAD, and partly relaxed in r²SCAN with the channel's inner planes held. The barriers use this stack's line-up, HSE06 edges for the channel, and dielectric-dependent PBE0 edges for the vibrating glass. The channel is two mirrored halves, whose backs are capped with hydrogen and face each other across a gap.", "check_against_measurements": {"summary": "Barriers for holes were compared with 18 photoemission values from three groups, mostly of simple oxides on GaN. A change of insulator within one group's values was 0.63 eV off, against 1.03 eV for predicting no change, but among the metal oxides alone it was hardly better than predicting no change. Barriers for electrons failed the same check (1.6 eV off, no better than no change), and oxynitrides, the interface's own dipole and the other properties are unchecked.", "properties": {"barrier for holes": {"bar": "missed, with an error in a change of 0.63 eV, where 0.5 was allowed and predicting no change gives 1.03", "least_change_taken_as_resolved": "0.65 eV"}}, "failed": {"barrier for electrons": "an error in a change of 1.63 eV, against a bar of 0.50 and 1.60 for predicting no change"}}, "known_limit": "Against 12 measured cases on GaN and SiC, ten of this method's conduction edges were within about 0.8 eV, as often high as low. MgO's was about 3 eV too low, and that of an oxide of Al and Ti 1.5 eV too high. So a change in the barrier for electrons between insulators was no better than predicting none.", "caveats": ["By our own rule, a cell is partly crystallised if its cations' strongest Bragg peak is over half a perfect crystal's. Glassy ones have 0.15 to 0.4 of it, and some lie between.", "The hybrid's gaps of these glasses can miss those of real films by about 2 eV either way. Silica's is 9.9 eV against a measured 8.9 (Afanas'ev and Stesmans, 2000), and MgO's barriers on GaN are 2.3 eV for holes and 0.1 for electrons, against a measured 1.2 and 2.8 (Supardan and colleagues, 2019)."], "quench_ps": 13.8, "partly_crystallised": false, "strongest_bragg_peak_of_the_cations": 0.314, "barriers_ev": {"electrons": 0.854, "holes": 0.75}, "r2scan_gap_at_one_k_point_ev": 0.043, "largest_force_left_ev_angstrom": 0.097, "structure_from_learned_potential": {"lattice_angstrom": [[9.228, 5.328, 0.0], [-9.228, 5.328, 0.0], [0.0, 0.0, 46.434]], "sites_fractional": [["Si", 0.9948, 0.4971, 0.5875], ["Si", 0.1648, 0.8289, 0.5895], ["Si", 0.9999, 0.0047, 0.592], ["Si", 0.1658, 0.3367, 0.5914], ["Si", 0.3329, 0.665, 0.589], ["Si", 0.3259, 0.1665, 0.5951], ["Si", 0.4959, 0.4982, 0.5926], ["Si", 0.6666, 0.8309, 0.5914], ["Si", 0.4949, 0.9951, 0.5888], ["Si", 0.6592, 0.3289, 0.5923], ["Si", 0.8345, 0.6644, 0.5907], ["Si", 0.826, 0.1617, 0.5883], ["C", 0.1649, 0.6631, 0.575], ["C", 0.3291, 0.0007, 0.5776], ["C", 0.1654, 0.1685, 0.5781], ["C", 0.3329, 0.4982, 0.577], ["C", 0.5005, 0.8313, 0.576], ["C", 0.4942, 0.3312, 0.579], ["C", 0.6643, 0.663, 0.5782], ["C", 0.8311, 0.9975, 0.5767], ["C", 0.6618, 0.1651, 0.5764], ["C", 0.8265, 0.4956, 0.5761], ["C", 0.9994, 0.8351, 0.5776], ["C", 0.9962, 0.3289, 0.5764], ["Si", 0.1666, 0.6664, 0.5353], ["Si", 0.3322, 0.0009, 0.5366], ["Si", 0.167, 0.167, 0.5369], ["Si", 0.3335, 0.4993, 0.5362], ["Si", 0.5004, 0.833, 0.5358], ["Si", 0.4985, 0.3328, 0.5372], ["Si", 0.6658, 0.6655, 0.5367], ["Si", 0.8331, 0.9993, 0.536], ["Si", 0.6658, 0.1668, 0.5358], ["Si", 0.8313, 0.499, 0.5359], ["Si", 1.0, 0.8341, 0.5365], ["Si", 0.9998, 0.3323, 0.5357], ["C", 0.1667, 0.5, 0.5225], ["C", 0.3333, 0.8333, 0.5225], ["C", 0.1667, 1.0, 0.5225], ["C", 0.3333, 0.3333, 0.5225], ["C", 0.5, 0.6667, 0.5225], ["C", 0.5, 0.1667, 0.5225], ["C", 0.6667, 0.5, 0.5225], ["C", 0.8333, 0.8333, 0.5225], ["C", 0.6667, 1.0, 0.5225], ["C", 0.8333, 0.3333, 0.5225], ["C", 0.0, 0.6667, 0.5225], ["C", 0.0, 0.1667, 0.5225], ["Si", 0.1667, 0.5, 0.4817], ["Si", 0.3333, 0.8333, 0.4817], ["Si", 0.1667, 1.0, 0.4817], ["Si", 0.3333, 0.3333, 0.4817], ["Si", 0.5, 0.6667, 0.4817], ["Si", 0.5, 0.1667, 0.4817], ["Si", 0.6667, 0.5, 0.4817], ["Si", 0.8333, 0.8333, 0.4817], ["Si", 0.6667, 1.0, 0.4817], ["Si", 0.8333, 0.3333, 0.4817], ["Si", 0.0, 0.6667, 0.4817], ["Si", 0.0, 0.1667, 0.4817], ["C", 0.1667, 0.6667, 0.4681], ["C", 0.3333, 0.0, 0.4681], ["C", 0.1667, 0.1667, 0.4681], ["C", 0.3333, 0.5, 0.4681], ["C", 0.5, 0.8333, 0.4681], ["C", 0.5, 0.3333, 0.4681], ["C", 0.6667, 0.6667, 0.4681], ["C", 0.8333, 0.0, 0.4681], ["C", 0.6667, 0.1667, 0.4681], ["C", 0.8333, 0.5, 0.4681], ["C", 0.0, 0.8333, 0.4681], ["C", 0.0, 0.3333, 0.4681], ["Si", 0.1667, 0.6667, 0.4275], ["Si", 0.3333, 0.0, 0.4275], ["Si", 0.1667, 0.1667, 0.4275], ["Si", 0.3333, 0.5, 0.4275], ["Si", 0.5, 0.8333, 0.4275], ["Si", 0.5, 0.3333, 0.4275], ["Si", 0.6667, 0.6667, 0.4275], ["Si", 0.8333, 0.0, 0.4275], ["Si", 0.6667, 0.1667, 0.4275], ["Si", 0.8333, 0.5, 0.4275], ["Si", 0.0, 0.8333, 0.4275], ["Si", 0.0, 0.3333, 0.4275], ["C", 1.0, 0.5, 0.4141], ["C", 0.1667, 0.8333, 0.4141], ["C", 0.0, 0.0, 0.4141], ["C", 0.1667, 0.3333, 0.4141], ["C", 0.3333, 0.6667, 0.4141], ["C", 0.3333, 0.1667, 0.4141], ["C", 0.5, 0.5, 0.4141], ["C", 0.6667, 0.8333, 0.4141], ["C", 0.5, 1.0, 0.4141], ["C", 0.6667, 0.3333, 0.4141], ["C", 0.8333, 0.6667, 0.4141], ["C", 0.8333, 0.1667, 0.4141], ["Si", 1.0, 0.5, 0.3733], ["Si", 0.1667, 0.8333, 0.3733], ["Si", 0.0, 0.0, 0.3733], ["Si", 0.1667, 0.3333, 0.3733], ["Si", 0.3333, 0.6667, 0.3733], ["Si", 0.3333, 0.1667, 0.3733], ["Si", 0.5, 0.5, 0.3733], ["Si", 0.6667, 0.8333, 0.3733], ["Si", 0.5, 1.0, 0.3733], ["Si", 0.6667, 0.3333, 0.3733], ["Si", 0.8333, 0.6667, 0.3733], ["Si", 0.8333, 0.1667, 0.3733], ["C", 0.1667, 0.6667, 0.3597], ["C", 0.3333, 0.0, 0.3597], ["C", 0.1667, 0.1667, 0.3597], ["C", 0.3333, 0.5, 0.3597], ["C", 0.5, 0.8333, 0.3597], ["C", 0.5, 0.3333, 0.3597], ["C", 0.6667, 0.6667, 0.3597], ["C", 0.8333, 0.0, 0.3597], ["C", 0.6667, 0.1667, 0.3597], ["C", 0.8333, 0.5, 0.3597], ["C", 0.0, 0.8333, 0.3597], ["C", 0.0, 0.3333, 0.3597], ["H", 0.1667, 0.6667, 0.3367], ["H", 0.3333, 0.0, 0.3367], ["H", 0.1667, 0.1667, 0.3367], ["H", 0.3333, 0.5, 0.3367], ["H", 0.5, 0.8333, 0.3367], ["H", 0.5, 0.3333, 0.3367], ["H", 0.6667, 0.6667, 0.3367], ["H", 0.8333, 0.0, 0.3367], ["H", 0.6667, 0.1667, 0.3367], ["H", 0.8333, 0.5, 0.3367], ["H", 0.0, 0.8333, 0.3367], ["H", 0.0, 0.3333, 0.3367], ["Si", 0.0017, 0.5074, 0.0001], ["Si", 0.1707, 0.835, 0.9992], ["Si", 0.0027, 0.0111, 0.0013], ["Si", 0.1735, 0.3384, 0.9982], ["Si", 0.333, 0.6667, 0.0001], ["Si", 0.3289, 0.1657, 0.9991], ["Si", 0.5044, 0.5089, 0.9995], ["Si", 0.6717, 0.8373, 0.002], ["Si", 0.4996, 0.0074, 0.0003], ["Si", 0.6708, 0.3396, 0.0002], ["Si", 0.8331, 0.6681, 0.999], ["Si", 0.8274, 0.1712, 0.0022], ["C", 0.1686, 0.67, 0.0142], ["C", 0.3319, 0.0022, 0.0139], ["C", 0.1702, 0.1735, 0.0142], ["C", 0.3357, 0.5026, 0.0137], ["C", 0.5009, 0.8373, 0.0124], ["C", 0.4994, 0.3361, 0.0114], ["C", 0.6698, 0.6695, 0.0145], ["C", 0.8344, 0.0062, 0.0154], ["C", 0.6637, 0.1719, 0.0153], ["C", 0.8352, 0.505, 0.0141], ["C", 0.0017, 0.8377, 0.0114], ["C", 0.0031, 0.3379, 0.0117], ["Si", 0.167, 0.6673, 0.0543], ["Si", 0.3328, 0.0003, 0.0542], ["Si", 0.1677, 0.1683, 0.0544], ["Si", 0.3335, 0.4999, 0.0541], ["Si", 0.4998, 0.834, 0.0538], ["Si", 0.4996, 0.3336, 0.0534], ["Si", 0.6673, 0.6667, 0.0545], ["Si", 0.8336, 0.001, 0.055], ["Si", 0.6658, 0.1674, 0.0549], ["Si", 0.8336, 0.501, 0.0543], ["Si", 0.0002, 0.8337, 0.0534], ["Si", 0.0014, 0.3344, 0.0536], ["C", 0.1667, 0.5, 0.0677], ["C", 0.3333, 0.8333, 0.0677], ["C", 0.1667, 1.0, 0.0677], ["C", 0.3333, 0.3333, 0.0677], ["C", 0.5, 0.6667, 0.0677], ["C", 0.5, 0.1667, 0.0677], ["C", 0.6667, 0.5, 0.0677], ["C", 0.8333, 0.8333, 0.0677], ["C", 0.6667, 1.0, 0.0677], ["C", 0.8333, 0.3333, 0.0677], ["C", 0.0, 0.6667, 0.0677], ["C", 0.0, 0.1667, 0.0677], ["Si", 0.1667, 0.5, 0.1084], ["Si", 0.3333, 0.8333, 0.1084], ["Si", 0.1667, 1.0, 0.1084], ["Si", 0.3333, 0.3333, 0.1084], ["Si", 0.5, 0.6667, 0.1084], ["Si", 0.5, 0.1667, 0.1084], ["Si", 0.6667, 0.5, 0.1084], ["Si", 0.8333, 0.8333, 0.1084], ["Si", 0.6667, 1.0, 0.1084], ["Si", 0.8333, 0.3333, 0.1084], ["Si", 0.0, 0.6667, 0.1084], ["Si", 0.0, 0.1667, 0.1084], ["C", 0.1667, 0.6667, 0.122], ["C", 0.3333, 0.0, 0.122], ["C", 0.1667, 0.1667, 0.122], ["C", 0.3333, 0.5, 0.122], ["C", 0.5, 0.8333, 0.122], ["C", 0.5, 0.3333, 0.122], ["C", 0.6667, 0.6667, 0.122], ["C", 0.8333, 0.0, 0.122], ["C", 0.6667, 0.1667, 0.122], ["C", 0.8333, 0.5, 0.122], ["C", 0.0, 0.8333, 0.122], ["C", 0.0, 0.3333, 0.122], ["Si", 0.1667, 0.6667, 0.1627], ["Si", 0.3333, 0.0, 0.1627], ["Si", 0.1667, 0.1667, 0.1627], ["Si", 0.3333, 0.5, 0.1627], ["Si", 0.5, 0.8333, 0.1627], ["Si", 0.5, 0.3333, 0.1627], ["Si", 0.6667, 0.6667, 0.1627], ["Si", 0.8333, 0.0, 0.1627], ["Si", 0.6667, 0.1667, 0.1627], ["Si", 0.8333, 0.5, 0.1627], ["Si", 0.0, 0.8333, 0.1627], ["Si", 0.0, 0.3333, 0.1627], ["C", 1.0, 0.5, 0.1761], ["C", 0.1667, 0.8333, 0.1761], ["C", 0.0, 0.0, 0.1761], ["C", 0.1667, 0.3333, 0.1761], ["C", 0.3333, 0.6667, 0.1761], ["C", 0.3333, 0.1667, 0.1761], ["C", 0.5, 0.5, 0.1761], ["C", 0.6667, 0.8333, 0.1761], ["C", 0.5, 1.0, 0.1761], ["C", 0.6667, 0.3333, 0.1761], ["C", 0.8333, 0.6667, 0.1761], ["C", 0.8333, 0.1667, 0.1761], ["Si", 1.0, 0.5, 0.2169], ["Si", 0.1667, 0.8333, 0.2169], ["Si", 0.0, 0.0, 0.2169], ["Si", 0.1667, 0.3333, 0.2169], ["Si", 0.3333, 0.6667, 0.2169], ["Si", 0.3333, 0.1667, 0.2169], ["Si", 0.5, 0.5, 0.2169], ["Si", 0.6667, 0.8333, 0.2169], ["Si", 0.5, 1.0, 0.2169], ["Si", 0.6667, 0.3333, 0.2169], ["Si", 0.8333, 0.6667, 0.2169], ["Si", 0.8333, 0.1667, 0.2169], ["C", 0.1667, 0.6667, 0.2305], ["C", 0.3333, 0.0, 0.2305], ["C", 0.1667, 0.1667, 0.2305], ["C", 0.3333, 0.5, 0.2305], ["C", 0.5, 0.8333, 0.2305], ["C", 0.5, 0.3333, 0.2305], ["C", 0.6667, 0.6667, 0.2305], ["C", 0.8333, 0.0, 0.2305], ["C", 0.6667, 0.1667, 0.2305], ["C", 0.8333, 0.5, 0.2305], ["C", 0.0, 0.8333, 0.2305], ["C", 0.0, 0.3333, 0.2305], ["H", 0.1667, 0.6667, 0.2535], ["H", 0.3333, 0.0, 0.2535], ["H", 0.1667, 0.1667, 0.2535], ["H", 0.3333, 0.5, 0.2535], ["H", 0.5, 0.8333, 0.2535], ["H", 0.5, 0.3333, 0.2535], ["H", 0.6667, 0.6667, 0.2535], ["H", 0.8333, 0.0, 0.2535], ["H", 0.6667, 0.1667, 0.2535], ["H", 0.8333, 0.5, 0.2535], ["H", 0.0, 0.8333, 0.2535], ["H", 0.0, 0.3333, 0.2535], ["N", 0.1224, 0.1208, 0.91], ["N", 0.7214, 0.6698, 0.6837], ["N", 0.0587, 0.7543, 0.8163], ["N", 0.8574, 0.308, 0.7655], ["Si", 0.9641, 0.3073, 0.845], ["N", 0.3262, 0.5546, 0.6804], ["Si", 0.6613, 0.0164, 0.6948], ["N", 0.0035, 0.5381, 0.9633], ["N", 0.8273, 0.0333, 0.92], ["N", 0.8479, 0.6592, 0.6277], ["N", 0.2356, 0.2154, 0.7961], ["N", 0.9059, 0.0622, 0.774], ["Si", 0.4725, 0.8576, 0.8434], ["Si", 0.5361, 0.6333, 0.8228], ["N", 0.1796, 0.6343, 0.9128], ["Si", 0.1632, 0.8182, 0.6842], ["N", 0.9528, 0.3258, 0.6728], ["Si", 0.185, 0.0127, 0.8951], ["N", 0.3063, 0.6366, 0.9634], ["N", 0.162, 0.3698, 0.6287], ["N", 0.126, 0.1785, 0.6821], ["N", 0.701, 0.3441, 0.9633], ["N", 0.2015, 0.832, 0.9618], ["Si", 0.8481, 0.1574, 0.7484], ["Si", 0.351, 0.5136, 0.9476], ["N", 0.3234, 0.8207, 0.6748], ["N", 0.3751, 0.2932, 0.8417], ["Al", 0.0161, 0.4771, 0.895], ["N", 0.2769, 0.8948, 0.7679], ["N", 0.3342, 0.7813, 0.8176], ["Si", 0.3867, 0.7279, 0.6946], ["Si", 0.3705, 0.1821, 0.8129], ["N", 0.7594, 0.8285, 0.7353], ["Si", 0.1705, 0.6627, 0.9488], ["Si", 0.7166, 0.8101, 0.6998], ["Si", 0.498, 0.0201, 0.8967], ["N", 0.5705, 0.8314, 0.6936], ["N", 0.4185, 0.167, 0.7321], ["N", 0.5481, 0.4131, 0.9001], ["N", 0.6806, 0.7256, 0.9125], ["Si", 0.1496, 0.0815, 0.6533], ["N", 0.8419, 0.5104, 0.8046], ["N", 0.5226, 0.0241, 0.8591], ["Si", 0.9651, 0.4736, 0.6917], ["N", 0.6273, 0.1799, 0.9132], ["Si", 0.8334, 0.0185, 0.955], ["Si", 0.9974, 0.6489, 0.6389], ["Si", 0.447, 0.3433, 0.7246], ["N", 0.6142, 0.8278, 0.832], ["Si", 0.6804, 0.6879, 0.9492], ["N", 0.6304, 0.2968, 0.6294], ["N", 0.0609, 0.4657, 0.7199], ["N", 0.3585, 0.7126, 0.8652], ["N", 0.8188, 0.1601, 0.6274], ["Al", 0.6006, 0.213, 0.7105], ["Si", 0.3563, 0.6927, 0.9008], ["Si", 0.9246, 0.925, 0.7533], ["N", 0.8189, 0.0132, 0.6786], ["N", 0.1091, 0.031, 0.7415], ["N", 0.0242, 0.6368, 0.6748], ["N", 0.1667, 0.7951, 0.6257], ["Si", 0.9551, 0.1205, 0.894], ["Si", 0.6948, 0.8901, 0.9018], ["N", 0.8084, 0.6423, 0.961], ["N", 0.6462, 0.3274, 0.8622], ["Si", 0.2541, 0.6161, 0.8365], ["Si", 0.6861, 0.663, 0.7604], ["Si", 0.2611, 0.342, 0.8225], ["Si", 0.5291, 0.395, 0.8612], ["Al", 0.7502, 0.3118, 0.7959], ["N", 0.3465, 0.6739, 0.6261], ["N", 0.0611, 0.5121, 0.8468], ["N", 0.3891, 0.5555, 0.9111], ["Al", 0.6925, 0.6683, 0.6437], ["N", 0.3293, 0.005, 0.9107], ["N", 0.2903, 0.13, 0.9618], ["N", 0.7907, 0.1452, 0.966], ["N", 0.8192, 0.9756, 0.8718], ["N", 0.5184, 0.871, 0.9072], ["Al", 0.4866, 0.326, 0.649], ["N", 0.8118, 0.4468, 0.7135], ["N", 0.4896, 0.5035, 0.6325], ["N", 0.311, 0.1783, 0.6327], ["N", 0.7084, 0.8451, 0.9658], ["N", 0.1868, 0.8446, 0.7199], ["N", 0.542, 0.3597, 0.6904], ["Si", 0.3299, 0.0011, 0.9486], ["Si", 0.1405, 0.1799, 0.7207], ["Si", 0.3272, 0.5224, 0.6444], ["N", 0.7956, 0.2323, 0.8298], ["N", 0.2888, 0.3446, 0.7292], ["N", 0.9988, 0.033, 0.6293], ["Si", 0.6252, 0.1424, 0.6412], ["N", 0.0016, 0.0529, 0.9654], ["N", 0.8475, 0.4687, 0.9117], ["Si", 0.9495, 0.6666, 0.7844], ["N", 0.2103, 0.3422, 0.9598], ["Si", 0.6234, 0.1879, 0.8406], ["N", 0.0473, 0.6193, 0.7623], ["N", 0.2576, 0.0053, 0.8215], ["Si", 0.1612, 0.1677, 0.9474], ["N", 0.3366, 0.5256, 0.8236], ["N", 0.9852, 0.2883, 0.8822], ["N", 0.5707, 0.574, 0.8571], ["N", 0.8783, 0.7593, 0.77], ["N", 0.9805, 0.4889, 0.6244], ["N", 0.6088, 0.512, 0.7368], ["N", 0.5137, 0.5476, 0.9627], ["Si", 0.2525, 0.866, 0.803], ["Si", 0.2589, 0.0016, 0.74], ["Si", 0.941, 0.4578, 0.7439], ["N", 0.4959, 0.0405, 0.9634], ["Si", 0.6596, 0.1761, 0.9497], ["N", 0.1288, 0.938, 0.6705], ["Si", 0.797, 0.9252, 0.8375], ["N", 0.5988, 0.6234, 0.7916], ["N", 0.9809, 0.1841, 0.7241], ["N", 0.4897, 0.9834, 0.6259], ["Si", 0.0409, 0.1287, 0.8], ["Si", 0.9703, 0.1855, 0.6877], ["N", 0.6105, 0.1216, 0.677], ["N", 0.6957, 0.8367, 0.6285], ["Si", 0.8407, 0.5038, 0.948], ["N", 0.086, 0.8989, 0.8708], ["Al", 0.2448, 0.4876, 0.7174], ["Si", 0.2138, 0.7413, 0.7441], ["Si", 0.6932, 0.5181, 0.7039], ["Si", 0.0841, 0.9141, 0.8356], ["Si", 0.9896, 0.3451, 0.6374], ["Si", 0.9522, 0.5812, 0.8333], ["N", 0.5469, 0.2069, 0.8089], ["N", 0.0724, 0.2657, 0.8251], ["N", 0.3245, 0.6833, 0.73], ["N", 0.9611, 0.9666, 0.8226], ["Si", 0.5486, 0.5726, 0.8952], ["Si", 0.3373, 0.8232, 0.6387], ["Si", 0.8302, 0.999, 0.6403], ["Si", 0.6741, 0.3518, 0.8988], ["N", 0.6945, 0.1011, 0.7274]]}, "structure_after_r2scan": {"lattice_angstrom": [[9.228, 5.328, 0.0], [-9.228, 5.328, 0.0], [0.0, 0.0, 46.434]], "sites_fractional": [["Si", 0.9949, 0.4958, 0.5873], ["Si", 0.1653, 0.8272, 0.5893], ["Si", 0.0008, 0.0032, 0.5916], ["Si", 0.1668, 0.3356, 0.591], ["Si", 0.3334, 0.6634, 0.5887], ["Si", 0.3263, 0.1648, 0.5945], ["Si", 0.4968, 0.4969, 0.5922], ["Si", 0.6676, 0.8299, 0.5911], ["Si", 0.4953, 0.9936, 0.5886], ["Si", 0.6595, 0.3268, 0.592], ["Si", 0.8353, 0.6628, 0.5905], ["Si", 0.8265, 0.1606, 0.588], ["C", 0.1652, 0.6616, 0.5748], ["C", 0.3297, 0.9994, 0.5775], ["C", 0.1659, 0.1674, 0.5778], ["C", 0.3337, 0.4972, 0.5767], ["C", 0.5008, 0.8302, 0.5758], ["C", 0.495, 0.3301, 0.5787], ["C", 0.665, 0.6619, 0.578], ["C", 0.832, 0.9969, 0.5764], ["C", 0.6623, 0.1636, 0.5762], ["C", 0.827, 0.4943, 0.5759], ["C", 0.9999, 0.8339, 0.5775], ["C", 0.9967, 0.3279, 0.5763], ["Si", 0.1666, 0.666, 0.5352], ["Si", 0.3322, 0.0005, 0.5365], ["Si", 0.167, 0.1668, 0.5367], ["Si", 0.3338, 0.4991, 0.536], ["Si", 0.5006, 0.8328, 0.5357], ["Si", 0.4987, 0.3327, 0.5371], ["Si", 0.6659, 0.6653, 0.5366], ["Si", 0.8332, 0.9992, 0.5359], ["Si", 0.6658, 0.1665, 0.5357], ["Si", 0.8312, 0.4987, 0.5358], ["Si", 0.0002, 0.8339, 0.5364], ["Si", 0.9997, 0.332, 0.5356], ["C", 0.1667, 0.5, 0.5225], ["C", 0.3333, 0.8333, 0.5225], ["C", 0.1667, 1.0, 0.5225], ["C", 0.3333, 0.3333, 0.5225], ["C", 0.5, 0.6667, 0.5225], ["C", 0.5, 0.1667, 0.5225], ["C", 0.6667, 0.5, 0.5225], ["C", 0.8333, 0.8333, 0.5225], ["C", 0.6667, 1.0, 0.5225], ["C", 0.8333, 0.3333, 0.5225], ["C", 0.0, 0.6667, 0.5225], ["C", 0.0, 0.1667, 0.5225], ["Si", 0.1667, 0.5, 0.4817], ["Si", 0.3333, 0.8333, 0.4817], ["Si", 0.1667, 1.0, 0.4817], ["Si", 0.3333, 0.3333, 0.4817], ["Si", 0.5, 0.6667, 0.4817], ["Si", 0.5, 0.1667, 0.4817], ["Si", 0.6667, 0.5, 0.4817], ["Si", 0.8333, 0.8333, 0.4817], ["Si", 0.6667, 1.0, 0.4817], ["Si", 0.8333, 0.3333, 0.4817], ["Si", 0.0, 0.6667, 0.4817], ["Si", 0.0, 0.1667, 0.4817], ["C", 0.1667, 0.6667, 0.4681], ["C", 0.3333, 0.0, 0.4681], ["C", 0.1667, 0.1667, 0.4681], ["C", 0.3333, 0.5, 0.4681], ["C", 0.5, 0.8333, 0.4681], ["C", 0.5, 0.3333, 0.4681], ["C", 0.6667, 0.6667, 0.4681], ["C", 0.8333, 0.0, 0.4681], ["C", 0.6667, 0.1667, 0.4681], ["C", 0.8333, 0.5, 0.4681], ["C", 0.0, 0.8333, 0.4681], ["C", 0.0, 0.3333, 0.4681], ["Si", 0.1667, 0.6667, 0.4275], ["Si", 0.3333, 0.0, 0.4275], ["Si", 0.1667, 0.1667, 0.4275], ["Si", 0.3333, 0.5, 0.4275], ["Si", 0.5, 0.8333, 0.4275], ["Si", 0.5, 0.3333, 0.4275], ["Si", 0.6667, 0.6667, 0.4275], ["Si", 0.8333, 0.0, 0.4275], ["Si", 0.6667, 0.1667, 0.4275], ["Si", 0.8333, 0.5, 0.4275], ["Si", 0.0, 0.8333, 0.4275], ["Si", 0.0, 0.3333, 0.4275], ["C", 1.0, 0.5, 0.4141], ["C", 0.1667, 0.8333, 0.4141], ["C", 0.0, 0.0, 0.4141], ["C", 0.1667, 0.3333, 0.4141], ["C", 0.3333, 0.6667, 0.4141], ["C", 0.3333, 0.1667, 0.4141], ["C", 0.5, 0.5, 0.4141], ["C", 0.6667, 0.8333, 0.4141], ["C", 0.5, 1.0, 0.4141], ["C", 0.6667, 0.3333, 0.4141], ["C", 0.8333, 0.6667, 0.4141], ["C", 0.8333, 0.1667, 0.4141], ["Si", 1.0, 0.5, 0.3733], ["Si", 0.1667, 0.8333, 0.3733], ["Si", 0.0, 0.0, 0.3733], ["Si", 0.1667, 0.3333, 0.3733], ["Si", 0.3333, 0.6667, 0.3733], ["Si", 0.3333, 0.1667, 0.3733], ["Si", 0.5, 0.5, 0.3733], ["Si", 0.6667, 0.8333, 0.3733], ["Si", 0.5, 1.0, 0.3733], ["Si", 0.6667, 0.3333, 0.3733], ["Si", 0.8333, 0.6667, 0.3733], ["Si", 0.8333, 0.1667, 0.3733], ["C", 0.1667, 0.6667, 0.3597], ["C", 0.3333, 0.0, 0.3597], ["C", 0.1667, 0.1667, 0.3597], ["C", 0.3333, 0.5, 0.3597], ["C", 0.5, 0.8333, 0.3597], ["C", 0.5, 0.3333, 0.3597], ["C", 0.6667, 0.6667, 0.3597], ["C", 0.8333, 0.0, 0.3597], ["C", 0.6667, 0.1667, 0.3597], ["C", 0.8333, 0.5, 0.3597], ["C", 0.0, 0.8333, 0.3597], ["C", 0.0, 0.3333, 0.3597], ["H", 0.1667, 0.6667, 0.3367], ["H", 0.3333, 0.0, 0.3367], ["H", 0.1667, 0.1667, 0.3367], ["H", 0.3333, 0.5, 0.3367], ["H", 0.5, 0.8333, 0.3367], ["H", 0.5, 0.3333, 0.3367], ["H", 0.6667, 0.6667, 0.3367], ["H", 0.8333, 0.0, 0.3367], ["H", 0.6667, 0.1667, 0.3367], ["H", 0.8333, 0.5, 0.3367], ["H", 0.0, 0.8333, 0.3367], ["H", 0.0, 0.3333, 0.3367], ["Si", 0.0025, 0.5057, 0.9999], ["Si", 0.1716, 0.8334, 0.999], ["Si", 0.0034, 0.0089, 0.0011], ["Si", 0.1739, 0.3362, 0.9981], ["Si", 0.3336, 0.6648, 0.9999], ["Si", 0.3298, 0.1641, 0.999], ["Si", 0.505, 0.5074, 0.9994], ["Si", 0.6724, 0.8358, 0.0017], ["Si", 0.5005, 0.0055, 0.0002], ["Si", 0.6714, 0.3377, 1.0], ["Si", 0.8336, 0.6661, 0.9988], ["Si", 0.8288, 0.1697, 0.0018], ["C", 0.1694, 0.6686, 0.014], ["C", 0.3329, 0.0009, 0.0138], ["C", 0.1708, 0.1716, 0.0141], ["C", 0.3362, 0.501, 0.0136], ["C", 0.5016, 0.8357, 0.0121], ["C", 0.5003, 0.3349, 0.0111], ["C", 0.6705, 0.6682, 0.0144], ["C", 0.8352, 0.0047, 0.0152], ["C", 0.6648, 0.1703, 0.0151], ["C", 0.8358, 0.5033, 0.014], ["C", 0.0024, 0.836, 0.0111], ["C", 0.0038, 0.3366, 0.0115], ["Si", 0.1671, 0.6671, 0.0543], ["Si", 0.3329, 0.0, 0.0542], ["Si", 0.1678, 0.1681, 0.0543], ["Si", 0.3335, 0.4996, 0.0541], ["Si", 0.4999, 0.8337, 0.0538], ["Si", 0.4996, 0.3333, 0.0533], ["Si", 0.6674, 0.6664, 0.0545], ["Si", 0.8336, 0.0008, 0.0549], ["Si", 0.6659, 0.1672, 0.0548], ["Si", 0.8336, 0.5007, 0.0543], ["Si", 0.0003, 0.8333, 0.0534], ["Si", 0.0014, 0.3341, 0.0536], ["C", 0.1667, 0.5, 0.0677], ["C", 0.3333, 0.8333, 0.0677], ["C", 0.1667, 1.0, 0.0677], ["C", 0.3333, 0.3333, 0.0677], ["C", 0.5, 0.6667, 0.0677], ["C", 0.5, 0.1667, 0.0677], ["C", 0.6667, 0.5, 0.0677], ["C", 0.8333, 0.8333, 0.0677], ["C", 0.6667, 1.0, 0.0677], ["C", 0.8333, 0.3333, 0.0677], ["C", 0.0, 0.6667, 0.0677], ["C", 0.0, 0.1667, 0.0677], ["Si", 0.1667, 0.5, 0.1084], ["Si", 0.3333, 0.8333, 0.1084], ["Si", 0.1667, 1.0, 0.1084], ["Si", 0.3333, 0.3333, 0.1084], ["Si", 0.5, 0.6667, 0.1084], ["Si", 0.5, 0.1667, 0.1084], ["Si", 0.6667, 0.5, 0.1084], ["Si", 0.8333, 0.8333, 0.1084], ["Si", 0.6667, 1.0, 0.1084], ["Si", 0.8333, 0.3333, 0.1084], ["Si", 0.0, 0.6667, 0.1084], ["Si", 0.0, 0.1667, 0.1084], ["C", 0.1667, 0.6667, 0.122], ["C", 0.3333, 0.0, 0.122], ["C", 0.1667, 0.1667, 0.122], ["C", 0.3333, 0.5, 0.122], ["C", 0.5, 0.8333, 0.122], ["C", 0.5, 0.3333, 0.122], ["C", 0.6667, 0.6667, 0.122], ["C", 0.8333, 0.0, 0.122], ["C", 0.6667, 0.1667, 0.122], ["C", 0.8333, 0.5, 0.122], ["C", 0.0, 0.8333, 0.122], ["C", 0.0, 0.3333, 0.122], ["Si", 0.1667, 0.6667, 0.1627], ["Si", 0.3333, 0.0, 0.1627], ["Si", 0.1667, 0.1667, 0.1627], ["Si", 0.3333, 0.5, 0.1627], ["Si", 0.5, 0.8333, 0.1627], ["Si", 0.5, 0.3333, 0.1627], ["Si", 0.6667, 0.6667, 0.1627], ["Si", 0.8333, 0.0, 0.1627], ["Si", 0.6667, 0.1667, 0.1627], ["Si", 0.8333, 0.5, 0.1627], ["Si", 0.0, 0.8333, 0.1627], ["Si", 0.0, 0.3333, 0.1627], ["C", 1.0, 0.5, 0.1761], ["C", 0.1667, 0.8333, 0.1761], ["C", 0.0, 0.0, 0.1761], ["C", 0.1667, 0.3333, 0.1761], ["C", 0.3333, 0.6667, 0.1761], ["C", 0.3333, 0.1667, 0.1761], ["C", 0.5, 0.5, 0.1761], ["C", 0.6667, 0.8333, 0.1761], ["C", 0.5, 1.0, 0.1761], ["C", 0.6667, 0.3333, 0.1761], ["C", 0.8333, 0.6667, 0.1761], ["C", 0.8333, 0.1667, 0.1761], ["Si", 1.0, 0.5, 0.2169], ["Si", 0.1667, 0.8333, 0.2169], ["Si", 0.0, 0.0, 0.2169], ["Si", 0.1667, 0.3333, 0.2169], ["Si", 0.3333, 0.6667, 0.2169], ["Si", 0.3333, 0.1667, 0.2169], ["Si", 0.5, 0.5, 0.2169], ["Si", 0.6667, 0.8333, 0.2169], ["Si", 0.5, 1.0, 0.2169], ["Si", 0.6667, 0.3333, 0.2169], ["Si", 0.8333, 0.6667, 0.2169], ["Si", 0.8333, 0.1667, 0.2169], ["C", 0.1667, 0.6667, 0.2305], ["C", 0.3333, 0.0, 0.2305], ["C", 0.1667, 0.1667, 0.2305], ["C", 0.3333, 0.5, 0.2305], ["C", 0.5, 0.8333, 0.2305], ["C", 0.5, 0.3333, 0.2305], ["C", 0.6667, 0.6667, 0.2305], ["C", 0.8333, 0.0, 0.2305], ["C", 0.6667, 0.1667, 0.2305], ["C", 0.8333, 0.5, 0.2305], ["C", 0.0, 0.8333, 0.2305], ["C", 0.0, 0.3333, 0.2305], ["H", 0.1667, 0.6667, 0.2535], ["H", 0.3333, 0.0, 0.2535], ["H", 0.1667, 0.1667, 0.2535], ["H", 0.3333, 0.5, 0.2535], ["H", 0.5, 0.8333, 0.2535], ["H", 0.5, 0.3333, 0.2535], ["H", 0.6667, 0.6667, 0.2535], ["H", 0.8333, 0.0, 0.2535], ["H", 0.6667, 0.1667, 0.2535], ["H", 0.8333, 0.5, 0.2535], ["H", 0.0, 0.8333, 0.2535], ["H", 0.0, 0.3333, 0.2535], ["N", 0.1237, 0.1165, 0.9099], ["N", 0.7223, 0.663, 0.6836], ["N", 0.0639, 0.7498, 0.8161], ["N", 0.8613, 0.303, 0.7653], ["Si", 0.9687, 0.3027, 0.8448], ["N", 0.3285, 0.5511, 0.6802], ["Si", 0.6675, 0.0131, 0.6943], ["N", 0.0048, 0.5361, 0.9629], ["N", 0.8288, 0.0284, 0.9196], ["N", 0.8477, 0.6559, 0.6274], ["N", 0.2398, 0.2093, 0.7958], ["N", 0.9104, 0.0571, 0.7736], ["Si", 0.4762, 0.8514, 0.8436], ["Si", 0.5394, 0.6276, 0.8229], ["N", 0.1804, 0.6313, 0.9125], ["Si", 0.1651, 0.8129, 0.6842], ["N", 0.9579, 0.3241, 0.6724], ["Si", 0.185, 0.0059, 0.8955], ["N", 0.3064, 0.6333, 0.963], ["N", 0.1641, 0.37, 0.6281], ["N", 0.1275, 0.1716, 0.682], ["N", 0.7024, 0.3408, 0.963], ["N", 0.2035, 0.83, 0.9614], ["Si", 0.8521, 0.1525, 0.7483], ["Si", 0.3513, 0.5101, 0.9476], ["N", 0.3252, 0.8161, 0.6747], ["N", 0.3788, 0.2894, 0.8414], ["Al", 0.0163, 0.4683, 0.8967], ["N", 0.2776, 0.89, 0.768], ["N", 0.3389, 0.7762, 0.8172], ["Si", 0.3894, 0.7241, 0.6944], ["Si", 0.3744, 0.1769, 0.8133], ["N", 0.7604, 0.8202, 0.7356], ["Si", 0.1719, 0.6609, 0.9487], ["Si", 0.7116, 0.7963, 0.7009], ["Si", 0.5, 0.0149, 0.8966], ["N", 0.5741, 0.8269, 0.6927], ["N", 0.4212, 0.162, 0.7316], ["N", 0.5499, 0.4082, 0.9001], ["N", 0.6807, 0.7201, 0.9124], ["Si", 0.1512, 0.0789, 0.6527], ["N", 0.8468, 0.5059, 0.8043], ["N", 0.5257, 0.0184, 0.859], ["Si", 0.9685, 0.4693, 0.6918], ["N", 0.6306, 0.1745, 0.9129], ["Si", 0.8352, 0.0154, 0.9548], ["Si", 0.9968, 0.6451, 0.639], ["Si", 0.4497, 0.3379, 0.7246], ["N", 0.6169, 0.8216, 0.8315], ["Si", 0.6809, 0.6848, 0.9492], ["N", 0.6299, 0.2929, 0.629], ["N", 0.0642, 0.4607, 0.7197], ["N", 0.3612, 0.7043, 0.8648], ["N", 0.8195, 0.1586, 0.6269], ["Al", 0.6042, 0.2065, 0.7107], ["Si", 0.3573, 0.6877, 0.9006], ["Si", 0.9275, 0.9193, 0.7534], ["N", 0.8226, 0.0149, 0.6778], ["N", 0.1111, 0.0254, 0.7411], ["N", 0.0261, 0.6326, 0.6747], ["N", 0.1677, 0.7915, 0.6256], ["Si", 0.9572, 0.1147, 0.8939], ["Si", 0.6965, 0.8847, 0.9017], ["N", 0.8083, 0.6385, 0.9608], ["N", 0.6455, 0.32, 0.8624], ["Si", 0.2586, 0.6101, 0.8359], ["Si", 0.6907, 0.6567, 0.7607], ["Si", 0.2644, 0.3366, 0.8221], ["Si", 0.5306, 0.3897, 0.8615], ["Al", 0.7552, 0.3071, 0.796], ["N", 0.3475, 0.6713, 0.6258], ["N", 0.0674, 0.5053, 0.8449], ["N", 0.388, 0.5493, 0.9109], ["Al", 0.6925, 0.6664, 0.6436], ["N", 0.3329, 0.0022, 0.9105], ["N", 0.2921, 0.1276, 0.9615], ["N", 0.793, 0.1427, 0.9655], ["N", 0.823, 0.9705, 0.8715], ["N", 0.5199, 0.8654, 0.9065], ["Al", 0.4877, 0.3228, 0.6487], ["N", 0.8144, 0.4405, 0.7131], ["N", 0.4912, 0.502, 0.632], ["N", 0.3115, 0.1764, 0.6322], ["N", 0.7102, 0.8427, 0.9654], ["N", 0.1907, 0.842, 0.7197], ["N", 0.5434, 0.3552, 0.6901], ["Si", 0.3325, 0.9994, 0.9486], ["Si", 0.1435, 0.1757, 0.7208], ["Si", 0.329, 0.5202, 0.6442], ["N", 0.7996, 0.2291, 0.8298], ["N", 0.2925, 0.3406, 0.7286], ["N", 0.0001, 0.0313, 0.629], ["Si", 0.6272, 0.14, 0.6411], ["N", 0.003, 0.0499, 0.965], ["N", 0.8478, 0.4638, 0.9117], ["Si", 0.9553, 0.6626, 0.7844], ["N", 0.2118, 0.339, 0.9596], ["Si", 0.6267, 0.1829, 0.8406], ["N", 0.0511, 0.6148, 0.7619], ["N", 0.2621, 0.0004, 0.8218], ["Si", 0.1628, 0.1647, 0.9474], ["N", 0.3402, 0.5201, 0.8222], ["N", 0.988, 0.2841, 0.882], ["N", 0.571, 0.5681, 0.8573], ["N", 0.883, 0.7535, 0.7696], ["N", 0.9807, 0.4865, 0.6241], ["N", 0.6117, 0.5064, 0.7366], ["N", 0.5143, 0.5457, 0.9625], ["Si", 0.2573, 0.8617, 0.8033], ["Si", 0.2616, 0.9975, 0.7401], ["Si", 0.945, 0.4524, 0.7439], ["N", 0.4978, 0.0382, 0.9632], ["Si", 0.6618, 0.1728, 0.9497], ["N", 0.1317, 0.9312, 0.6686], ["Si", 0.7999, 0.9157, 0.8375], ["N", 0.6049, 0.616, 0.792], ["N", 0.9848, 0.1809, 0.7238], ["N", 0.4907, 0.9813, 0.6257], ["Si", 0.0447, 0.1218, 0.8001], ["Si", 0.9735, 0.1831, 0.6875], ["N", 0.6149, 0.1182, 0.6768], ["N", 0.6985, 0.8354, 0.6281], ["Si", 0.8412, 0.5008, 0.948], ["N", 0.0877, 0.8934, 0.8709], ["Al", 0.2488, 0.4843, 0.7174], ["Si", 0.2174, 0.7381, 0.744], ["Si", 0.6955, 0.5113, 0.7039], ["Si", 0.0887, 0.9098, 0.8358], ["Si", 0.9917, 0.3438, 0.637], ["Si", 0.9597, 0.5757, 0.8326], ["N", 0.5511, 0.2022, 0.8086], ["N", 0.0757, 0.2596, 0.8247], ["N", 0.3277, 0.6802, 0.7296], ["N", 0.9649, 0.9593, 0.8221], ["Si", 0.548, 0.5667, 0.8954], ["Si", 0.3397, 0.8207, 0.6387], ["Si", 0.8318, 0.9982, 0.6401], ["Si", 0.6744, 0.3454, 0.899], ["N", 0.6999, 0.0972, 0.7269]]}, "definitions": "The barrier for holes is the channel's valence edge less the insulator's, and that for electrons is the insulator's conduction edge less the channel's. By our own rule, the glass's valence edge passes over one filled level for every 20 anions, which in oxides usually puts it 0.2 to 0.7 eV under the highest, and with nitrogen can put it further. Its conduction edge passes over up to as many empty levels that are spread over fewer than ten atoms.", "run_times": ["r²SCAN and HSE06 on the channel's crystal (8 atoms): 8 s on 16 vCPUs (Intel Xeon).", "melt, quench and vibrations of the glass with PET-MAD, 6 runs (131 atoms): 1,105 to 1,220 s each on 4 vCPUs (Intel Xeon).", "r²SCAN relaxation of the glass in the DFT code, 6 runs (131 atoms): 86 to 969 s each on 16 vCPUs (AMD EPYC, Intel Xeon).", "levels of the glass in the DFT code, once with HSE06 and twice with dielectric-dependent PBE0, 6 runs (131 atoms): 149 to 343 s each on 16 vCPUs (AMD EPYC, Intel Xeon).", "melt and quench of the insulator on the channel with PET-MAD, 10 runs (307 atoms): 644 to 2,231 s each on 16 vCPUs (AMD EPYC, Intel Xeon).", "r²SCAN relaxation of the stack in the DFT code, 10 runs (403 atoms): 124 to 511 s each on 16 vCPUs (AMD EPYC, Intel Xeon)."]}